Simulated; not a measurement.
{"formula": "ThRhAl", "space_group": "P-62m", "property": "barrier to an atom's migration", "of": {"atom": "Al", "mechanism": "interstitial", "path": "the easiest"}, "method": {"name": "a search for hops in the learned potential PET-MAD, which gave no path to be calculated in r²SCAN", "program": "UPET 0.3.1 and ASE 3.30", "known_error": "For self-interstitials in our tests, plain r²SCAN was within 0.06 eV of the measured barrier in four pure metals, and 0.8 eV above it in platinum."}, "notes": ["The search ran in the learned potential PET-MAD, in a supercell of 54 atoms that repeats every 11.0 Å, with the crystal's lattice held. The interstitial and its saddles were then relaxed again in a cell of 324 atoms (18.1 Å), whose energies are given.", "Within one search, any second potential only recalculates the energies, with no atom moved, and its figures aren't given here.", "The values leave out spin–orbit coupling."], "caution": "Some of these results are doubtful; see the notes after them.", "values": {"barrier_eV": null}, "structure": {"cell": {"a": 7.157, "c": 4.163}, "sites": [["Th", "3f", 0.4204, 0, 0], ["Rh", "1a", 0, 0, 0], ["Rh", "2d", "1/3", "2/3", 0.5], ["Al", "3g", 0.7732, 0, 0.5]], "relaxed_in": "r²SCAN", "starting_structure": "a calculated one from the Materials Project"}, "ground_state": {"method": "r²SCAN", "program": "dft", "energy_above_hull_meV_per_atom": 0, "magnetic_order": "none"}, "notes_on_the_results": {"notes": ["No barrier is given, since in the learned potential PET-MAD the extra Al takes a site of Rh and pushes that atom out, which would then move on in its place.", "The interstitial can rest in several forms. Form A is at (0.33, 0.67, 0.50), with 1 Rh at 2.51 Å, 3 Al at 2.76 to 2.93 Å and 6 Th at 3.09 to 3.25 Å (1 atom of Rh has moved 2.5 Å). Form B, which is 0.01 eV lower, is at (0.10, 0.42, 0.50), with 2 Rh at 2.36 to 2.67 Å and 2 Al at 2.44 to 2.68 Å.", "Energies are counted from the interstitial's lowest form. The interstitial's lowest hops are one from form B to form B, of 1.30 Å, with its saddle at 1.00 eV; one from form B to form B, in which 2 atoms move together, by 2.73 and 2.73 Å, at 1.01 eV; one from form B to form B, in which 2 atoms move together, by 2.73 and 1.96 Å, at 1.02 eV; one from form B to form B, in which 2 atoms move together, by 1.96 and 1.96 Å, at 1.02 eV; one from form B to form B, in which 2 atoms move together, by 4.29 and 1.96 Å, at 1.31 eV. Of 40 candidate hops, 26 were followed to a saddle. The search dropped 4 of the 40 beforehand, for lying over about 5 eV halfway or for sliding to another resting place.", "As the potential relaxes them, without DFT, the hops that it followed to a saddle cross the crystal in the ab plane at 1.31 eV, which fails a check and may be far off. That figure doesn't count as a value. Every barrier, place, length and energy here, but the perfect crystal's, comes from structures that the learned potential relaxed and DFT didn't."]}, "run_times": {"this_property": ["The learned potential PET-MAD, relaxations and nudged elastic bands for an interstitial's hops, then single points of the smaller cell in PET-OMat (55 atoms, at least 26 paths, minima and saddles relaxed again with 325 atoms): 3.7 h on 16 vCPUs (Intel Xeon)."]}}